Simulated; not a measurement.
{"reaction": "SnMe3(nPr) → SnHMe3 + propene", "what": "β-Hydride elimination from nPr in trimethyl(propyl)tin, in the gas", "ligands": {"Me": "methyl", "nPr": "propyl"}, "about": "Each species is calculated as one uncharged molecule in vacuum, in its lowest form found, whatever its form in a real solid, liquid or vapour. Molecules are chosen to fill series, and some have never been made.", "series": ["β-Hydride elimination from nPr in MMe3(nPr), in the gas", "β-Hydride elimination from X in SnMe3X, in the gas", "β-Hydride elimination from nPr in Sn(nPr)Z3, in the gas"], "method": {"program": "The DFT code, in Gaussian basis sets, with all electrons and scalar relativity (X2C).", "structures": "Shapes, conformers and spins were searched with the learned potential OrbMol-v2. The lowest few of each spin were then relaxed in PBE0-D3(BJ), which also gave the harmonic vibrations. That used x2c-TZVPPall on C and H, and the energies' basis on other atoms.", "energies": "Single points on those structures, each with a search for lower electronic states, in x2c-TZVPPall (quadruple zeta from K on) with added diffuse functions, and with no counterpoise correction. Open shells are unrestricted, and so is a singlet where that lowers it. Each species has the spin that is lowest in ωB97M-V, which is the main method. ωB97M(2) is a double hybrid.", "CCSD(T)": "On restricted Hartree–Fock orbitals, in x2c-TZVPPall, plus MP2's change on going to x2c-QZVPPall with added diffuse functions. Hf to Hg instead have cc-pwCVTZ-PP and cc-pwCVQZ-PP, with core potentials. The valence is correlated, with any shells just under it, and the rest is frozen. It isn't extrapolated to a complete basis.", "thermal_terms": "An ideal gas at 1 bar, of rigid rotors with PBE0-D3(BJ)'s unscaled harmonic vibrations. The entropy of modes under about 100 cm⁻¹ is damped by Grimme's formula. Only one conformer counts, so entropies and free energies of floppy molecules are rough. All the methods share these terms, and the spin–orbit shift.", "charges_and_bond_orders": "Intrinsic charges and spin populations come from the DFT code's own form of intrinsic atomic orbitals, and bond orders are Wiberg–Mayer indices in similar orbitals.", "spin_orbit_coupling": "Its shift is that of self-consistent two-component PBE0, in a triple-zeta basis with spin–orbit core potentials on heavy atoms. A light degenerate radical has its first-order lowering instead, and a free F, Cl or Br atom has its hydride's shift plus that lowering (an atom's from the DFT code's built-in PBE atom)."}, "check_against_measurements": "This kind of step is unchecked, as the check had no such case. On 16 measured enthalpies of reductive elimination (of H2, CH4, SiH4 or a halogen, mostly from groups 13 and 14), ωB97M-V is off by a mean of 11 kJ/mol (3.7%), and passes the marks that were set beforehand.", "check_of_the_search": "Of 139 random reactions that were searched again, with 2.5 times the effort and other random starts, 0 of 263 species and 2 of 32 saddles came out over 4 kJ/mol lower. The largest fall in a barrier was 41 kJ/mol (13%). The reaction enthalpies moved by a mean of 0.1 kJ/mol (0.04%). That leaves out 1 whose repeat hadn't ended.", "products_less_reactants": {"enthalpy_at_298_K_kJ_per_mol": {"ωB97M-V": 96.4, "PBE0-D3(BJ)": 106.0, "r²SCAN-D4": 96.8, "ωB97M(2)": 98.6, "CCSD(T)": 97.4}, "agreement": "The 5 values agree on its sign. They span 10 kJ/mol, or 10% of ωB97M-V's.", "its_parts_kJ_per_mol": {"ωB97M-V electronic energy": 113.5, "spin–orbit shift": 0.0, "PBE0-D3(BJ) zero-point energy": -18.0, "heating to 298 K": 0.9}, "PBE0-D3(BJ)_entropy_at_298_K_J_per_mol_K": 158, "ωB97M-V_Gibbs_energy_at_1_bar_kJ_per_mol": {"298 K": 49, "500 K": 15, "700 K": -19}, "D3(BJ)_dispersion's_part_of_PBE0's_value_kJ_per_mol": 15.2}, "barrier": {"path": "One step, in the reactant's spin, in which a hydrogen moves from the ligand's β carbon to the centre, through a four-membered ring. No other mechanism was searched, and one may be faster.", "search": "It's the lowest found in 16 tries with the learned potential OrbMol-v2, refined in PBE0-D3(BJ). Only the potential's own saddle, which lies close by, was followed downhill to both sides.", "check_against_measurements": "This reaction counts as unchecked, as the check had too few cases like it. A check on 9 measured activation energies (of β-hydride elimination from alkyls of B, Al and Ga, and of the decay of SiH4, Si2H6 and GeH4) missed its marks, as only 5 gave a saddle in PBE0. With ωB97M-V added for such saddles, 9 of the same cases give one, and ωB97M-V is off by a mean of 10 kJ/mol (6.3%), and most on Si2H6, whose saddle lies under its products. Its changes between like molecules are 83% off, and too few are clear for a verdict.", "from_the_separate_reactants_to_the_saddle_without_tunnelling": {"enthalpy_at_298_K_kJ_per_mol": {"ωB97M-V": 312.2, "PBE0-D3(BJ)": 303.4, "r²SCAN-D4": 287.3, "ωB97M(2)": 316.8, "CCSD(T)": 315.2}, "agreement": "The 5 values agree on its sign. They span 30 kJ/mol, or 9% of ωB97M-V's.", "its_parts_kJ_per_mol": {"ωB97M-V electronic energy": 332.8, "spin–orbit shift": 0.1, "PBE0-D3(BJ) zero-point energy": -20.3, "heating to 298 K": -0.4}, "PBE0-D3(BJ)_entropy_at_298_K_J_per_mol_K": -6, "ωB97M-V_Gibbs_energy_at_1_bar_kJ_per_mol": {"298 K": 314, "500 K": 314, "700 K": 314}, "D3(BJ)_dispersion's_part_of_PBE0's_value_kJ_per_mol": -1.1}, "saddle_in_PBE0-D3(BJ)": {"imaginary_wavenumber_cm⁻¹": 839, "breaking": [{"bond": "C–H", "length_Å": 1.777, "order": 0.23}, {"bond": "Sn–C", "length_Å": 2.48, "order": 0.3}], "forming": [{"bond": "Sn–H", "length_Å": 1.946, "order": 0.39}], "moving_hydrogen's_intrinsic_charge_e": -0.27, "centre's_intrinsic_charge_e": 1.23, "atoms_Å": "Sn 0.000 0.000 0.000; C 1.216 -1.777 0.126; H 2.089 -1.593 0.752; H 0.621 -2.575 0.572; H 1.522 -2.088 -0.872; C 0.540 1.043 1.856; H 1.593 1.336 1.806; H 0.398 0.389 2.717; H -0.069 1.938 1.983; C 0.191 1.559 -1.476; H 0.563 1.141 -2.410; H -0.791 1.997 -1.658; H 0.864 2.337 -1.114; C -3.334 -0.197 -1.300; C -2.518 -0.819 -0.219; C -2.272 -0.161 0.980; H -3.173 -0.679 -2.263; H -4.389 -0.296 -1.019; H -3.121 0.868 -1.395; H -1.103 -0.960 -1.283; H -2.492 -1.903 -0.213; H -2.542 0.883 1.087; H -2.073 -0.720 1.884"}}, "rates": {"method": "Transition-state theory for this one path, with no tunnelling or recrossing. It's capped where the step or its reverse would outrun the collisions of hard spheres 5 Å across. It's the forward rate alone, in the high-pressure limit, so a small molecule at a reactor's pressure can be far slower, and a surface far faster. The rates aren't checked against measurements, and an error of 10 kJ/mol changes one 8-fold at 300 °C. The methods share their entropies, whose error can be tenfold too, and isn't in the spread.", "200 °C": {"log10_of_the_rate_per_s": {"ωB97M-V": -21.7, "PBE0-D3(BJ)": -20.7, "r²SCAN-D4": -18.9, "ωB97M(2)": -22.2, "CCSD(T)": -22.0}, "spread_across_methods_in_powers_of_ten": 3.3, "in_ωB97M-V": {"set_by": "the saddle", "ΔH_kJ_per_mol": 313, "log10_of_the_prefactor_of_exp(−ΔH/RT)_per_s": 12.9}}, "300 °C": {"log10_of_the_rate_per_s": {"ωB97M-V": -15.5, "PBE0-D3(BJ)": -14.7, "r²SCAN-D4": -13.3, "ωB97M(2)": -16.0, "CCSD(T)": -15.8}, "spread_across_methods_in_powers_of_ten": 2.7, "in_ωB97M-V": {"set_by": "the saddle", "ΔH_kJ_per_mol": 313, "log10_of_the_prefactor_of_exp(−ΔH/RT)_per_s": 13.0}}, "400 °C": {"log10_of_the_rate_per_s": {"ωB97M-V": -11.2, "PBE0-D3(BJ)": -10.5, "r²SCAN-D4": -9.3, "ωB97M(2)": -11.6, "CCSD(T)": -11.4}, "spread_across_methods_in_powers_of_ten": 2.3, "in_ωB97M-V": {"set_by": "the saddle", "ΔH_kJ_per_mol": 314, "log10_of_the_prefactor_of_exp(−ΔH/RT)_per_s": 13.2}}}, "species": [{"species": "SnMe3(nPr)", "name": "trimethyl(propyl)tin", "formula": "C6H16Sn", "spin": "singlet", "starts_relaxed": {"by the learned potential": 32, "by DFT, until clearly higher": 3}, "in_PBE0-D3(BJ)": {"bonds_to_the_centre": [{"ligand": "Me", "count": 3, "distances_Å": {"Sn–C": 2.151}, "bond_order": 0.88, "relaxed_force_constant_N_per_m": 210, "ligand's_intrinsic_charge_e": -0.3}, {"ligand": "nPr", "count": 1, "distances_Å": {"Sn–C": 2.164}, "bond_order": 0.86, "relaxed_force_constant_N_per_m": 200, "ligand's_intrinsic_charge_e": -0.27}], "angles_degrees": {"C–Sn–C": [109, 110, 111]}, "centre's_charge_e": {"intrinsic": 1.16, "Bader": 1.59}, "dipole_moment_D": 0.27, "highest_filled_level_eV": -7.17, "orbital_gap_eV": 6.85, "zero_point_energy_kJ_per_mol": 528.1, "entropy_at_298_K_J_per_mol_K": 476, "strongest_harmonic_infrared_bands_[cm⁻¹,km/mol]": [[528, 88], [777, 152], [3058, 64], [3106, 54], [3151, 53]], "atoms_Å": "Sn 0.000 0.000 0.000; C 1.068 -1.867 0.020; H 2.144 -1.688 0.045; H 0.792 -2.446 0.902; H 0.832 -2.454 -0.868; C 0.543 1.123 1.752; H 1.620 1.290 1.775; H 0.257 0.582 2.654; H 0.041 2.091 1.754; C 0.542 1.124 -1.752; H 0.262 0.584 -2.657; H 0.035 2.089 -1.754; H 1.618 1.297 -1.770; C -2.212 -1.684 -2.154; C -2.743 -0.478 -1.398; C -2.140 -0.322 -0.008; H -2.697 -1.795 -3.125; H -1.136 -1.602 -2.334; H -2.377 -2.605 -1.589; H -3.833 -0.563 -1.318; H -2.557 0.426 -1.986; H -2.591 0.524 0.516; H -2.344 -1.210 0.598"}}, {"species": "SnHMe3", "name": "hydridotrimethyltin", "formula": "C3H10Sn", "spin": "singlet", "starts_relaxed": {"by the learned potential": 16, "by DFT, until clearly higher": 1}, "in_PBE0-D3(BJ)": {"bonds_to_the_centre": [{"ligand": "H", "count": 1, "distances_Å": {"Sn–H": 1.722}, "bond_order": 0.92, "relaxed_force_constant_N_per_m": 208, "ligand's_intrinsic_charge_e": -0.17}, {"ligand": "Me", "count": 3, "distances_Å": {"Sn–C": 2.146}, "bond_order": 0.89, "relaxed_force_constant_N_per_m": 214, "ligand's_intrinsic_charge_e": -0.29}], "angles_degrees": {"C–Sn–C": [110], "C–Sn–H": [109]}, "centre's_charge_e": {"intrinsic": 1.03, "Bader": 1.55}, "dipole_moment_D": 0.58, "highest_filled_level_eV": -7.83, "orbital_gap_eV": 7.56, "zero_point_energy_kJ_per_mol": 300.8, "entropy_at_298_K_J_per_mol_K": 370, "strongest_harmonic_infrared_bands_[cm⁻¹,km/mol]": [[513, 147], [765, 155], [787, 101], [1889, 217], [3155, 43]], "atoms_Å": "Sn 0.000 0.000 0.000; H -1.042 -1.278 0.495; C 1.783 -0.826 -0.864; H 2.446 -0.023 -1.187; H 1.535 -1.443 -1.728; H 2.308 -1.441 -0.134; C -1.004 1.217 -1.455; H -1.919 1.633 -1.033; H -0.357 2.038 -1.764; H -1.262 0.625 -2.333; C 0.515 1.197 1.705; H -0.380 1.625 2.156; H 1.028 0.592 2.452; H 1.176 2.009 1.400"}}, {"species": "propene", "name": "propene", "formula": "C3H6", "smiles": "C=CC", "spin": "singlet"}], "run_times": ["search over shapes, conformers and spins, with the learned potential OrbMol-v2, 3 runs (9 to 23 atoms): 18 to 150 s each on 4 vCPUs (AMD EPYC).", "PBE0-D3(BJ) relaxations and vibrations, in the DFT code (23 atoms): 283 s on 8 vCPUs (AMD EPYC).", "single points in four functionals, with PBE0's charges and bond orders, in the DFT code, 2 runs (23 atoms): 165 to 184 s each on 8 vCPUs (AMD EPYC).", "PBE0-D3(BJ) relaxations and vibrations, in the DFT code, 2 runs (9 to 14 atoms): 12 to 156 s each on 4 vCPUs (AMD EPYC).", "single points in four functionals, with PBE0's charges and bond orders, in the DFT code, 2 runs (9 to 14 atoms): 27 to 93 s each on 4 vCPUs (AMD EPYC).", "PBE0 single points without and with spin–orbit coupling, in the DFT code, 2 runs (23 atoms): 14 to 17 s each on 8 vCPUs (AMD EPYC).", "CCSD(T) in a triple-zeta basis, and MP2 in a quadruple-zeta one, in the DFT code, 2 runs (23 atoms): 286 to 460 s each on 32 vCPUs (AMD EPYC, Intel Xeon).", "PBE0 single points without and with spin–orbit coupling, in the DFT code, 2 runs (9 to 14 atoms): 4 to 12 s each on 4 vCPUs (AMD EPYC).", "CCSD(T) in a triple-zeta basis, and MP2 in a quadruple-zeta one, in the DFT code (14 atoms): 51 s on 16 vCPUs (AMD EPYC).", "CCSD(T) in a triple-zeta basis, and MP2 in a quadruple-zeta one, in the DFT code (9 atoms): 7 s on 8 vCPUs (AMD EPYC).", "search for the saddle point, with the learned potential OrbMol-v2 (23 atoms): 628 s on 4 vCPUs (AMD EPYC).", "PBE0-D3(BJ) saddle search and vibrations, in the DFT code (23 atoms): 170 s on 8 vCPUs (AMD EPYC)."]}